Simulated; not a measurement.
{"formula": "Sr8Bi4OF2", "space_group": "I4/mmm", "property": "effective masses", "method": {"name": "r²SCAN+rVV10 without spin–orbit coupling or phonons, as the bare bands' conductivity masses, averaged over each edge's carriers at 300 K", "program": "The DFT code and BoltzTraP2 26.3.1", "known_error": "Without spin–orbit coupling, masses in compounds of Tl, Pb, Bi, Po or At can be far off, and in our tests on two lead chalcogenides were about four times the measured ones or more."}, "notes": ["A carrier's mass is the harmonic mean over directions.", "The distance to the next band is the least at one k-point, among the states within 0.1 eV of the edge.", "Spin–orbit coupling on its heavy atoms can change the masses markedly.", "Coordinates of k are in the reciprocal axes of the conventional cell.", "The remaining notes are on the crystal's structure and ground state.", "Without spin–orbit coupling, the gap in r²SCAN+rVV10 of a compound of Pb, Bi or Po can be far wider than the real one, as it is in PbTe and Bi₂Te₃.", "With spin–orbit coupling a gap in r²SCAN+rVV10 is usually too narrow, so it needn't be nearer the real one than the gap without."], "values": {"electron_mass_mₑ": 0.55, "electron_masses_by_direction_mₑ": {"in the ab plane": 0.38, "along c": 6.8}, "electron_density_of_states_mass_mₑ": 0.97, "effective_density_of_conduction_states_at_300_K_per_cm3": 2.4e+19, "conduction_bottom_at": "zone-boundary point k = (0, 0, 1)", "distance_to_the_next_conduction_band_eV": 0.0, "hole_mass_mₑ": 0.43, "hole_masses_by_direction_mₑ": {"in the ab plane": 0.29, "along c": 8.8}, "hole_density_of_states_mass_mₑ": 1.2, "effective_density_of_valence_states_at_300_K_per_cm3": 3.1e+19, "valence_top_at": "zone-boundary point k = (0, 0, 1)", "distance_to_the_next_valence_band_eV": 0.0}, "structure": {"cell": {"a": 4.954, "c": 36.17}, "sites": [["Sr", "4c", 0, 0.5, 0], ["Sr", "4d", 0, 0.5, 0.25], ["Sr", "4e", 0, 0, 0.0823], ["Sr", "4e", 0, 0, 0.34], ["Bi", "4e", 0, 0, 0.1778], ["Bi", "4e", 0, 0, 0.4328], ["O", "2a", 0, 0, 0], ["F", "4e", 0, 0, 0.2711]], "relaxed_in": "r²SCAN+rVV10", "starting_structure": "a calculated one, made by putting other elements into a structure from the Materials Project or the Crystallography Open Database and relaxing it with the learned potential PET-OMat"}, "ground_state": {"method": "r²SCAN+rVV10", "program": "dft", "energy_above_hull_meV_per_atom": 18, "magnetic_order": "none"}, "notes_on_the_results": {"notes": ["Two bands meet at the valence top."]}, "run_times": {"this_property": ["r²SCAN+rVV10 single point with band energies, 6 runs (15 atoms, 25 k-points): from 8 s (bands at 22 k-points) to 26 s (bands at 320 k-points) on 16 vCPUs (AMD EPYC), summing to 1.8 min.", "r²SCAN+rVV10 single point with band energies (15 atoms, 25 k-points, bands at 1 k-point): 9 s on 4 vCPUs (AMD EPYC).", "BoltzTraP2, band interpolation and Boltzmann transport (15 atoms, 11 bands, 398 irreducible k-points): 8 s on 4 vCPUs (Intel Xeon).", "Together these used 30 vCPU-minutes."]}}